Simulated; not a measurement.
{"formula": "K2Pb2Se2S", "space_group": "C2/m", "property": "effective masses", "method": {"name": "r²SCAN+rVV10 without spin–orbit coupling or phonons, as the bare bands' conductivity masses, averaged over each edge's carriers at 300 K", "program": "The DFT code and BoltzTraP2 26.3.1", "known_error": "Without spin–orbit coupling, masses in compounds of Tl, Pb, Bi, Po or At can be far off, and in our tests on two lead chalcogenides were about four times the measured ones or more."}, "notes": ["A carrier's mass is the harmonic mean over directions.", "The distance to the next band is the least at one k-point, among the states within 0.1 eV of the edge.", "Spin–orbit coupling on its heavy atoms can change the masses markedly.", "Coordinates of k are in the reciprocal axes of the conventional cell.", "The remaining notes are on the crystal's structure and ground state.", "Without spin–orbit coupling, the gap in r²SCAN+rVV10 of a compound of Pb, Bi or Po can be far wider than the real one, as it is in PbTe and Bi₂Te₃.", "With spin–orbit coupling a gap in r²SCAN+rVV10 is usually too narrow, so it needn't be nearer the real one than the gap without."], "structure": {"cell": {"a": 14.773, "b": 4.448, "c": 7.643, "beta": 113.79}, "sites": [["K", "4i", 0.4708, 0, 0.2566], ["Pb", "4i", 0.2017, 0, 0.2529], ["Se", "4i", 0.1498, 0, 0.5643], ["S", "2a", 0, 0, 0]], "relaxed_in": "r²SCAN+rVV10", "starting_structure": "a calculated one from the Alexandria database"}, "values": {"electron_mass_mₑ": 0.43, "electron_masses_by_direction_mₑ": {"at 4° from c": 0.2, "at 4° from the normal to the bc plane": 0.87, "along b": 1.2}, "electron_density_of_states_mass_mₑ": 0.58, "effective_density_of_conduction_states_at_300_K_per_cm3": 1.1e+19, "conduction_bottom_at": "zone-boundary point k = (0, 0, 0.5)", "distance_to_the_next_conduction_band_eV": 0.97, "hole_mass_mₑ": 0.6, "hole_masses_by_direction_mₑ": {"at 20° from [101]": 0.24, "along b": 1.6, "at 18° from [10−1]": 3.4}, "hole_density_of_states_mass_mₑ": 1.8, "effective_density_of_valence_states_at_300_K_per_cm3": 6e+19, "valence_top_at": "near k = (1, 0.11, 0)", "distance_to_the_next_valence_band_eV": 0.73}, "ground_state": {"method": "r²SCAN+rVV10", "program": "dft", "energy_above_hull_meV_per_atom": 113, "magnetic_order": "none"}, "run_times": {"this_property": ["r²SCAN+rVV10 single point with band energies, 2 runs (7 atoms, 45 k-points): 11 s (bands at 1 k-point) and 23 s (bands at 70 k-points) on 4 vCPUs (Intel Xeon).", "r²SCAN+rVV10 single point with band energies, 4 runs (7 atoms, 45 k-points): from 4 s (bands at 286 k-points) to 17 s (bands at 320 k-points) on 16 vCPUs, summing to 36 s.", "BoltzTraP2, band interpolation and Boltzmann transport (7 atoms, 2 bands, 573 irreducible k-points): 5 s on 4 vCPUs (Intel Xeon).", "Together these used 12 vCPU-minutes."]}}